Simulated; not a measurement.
{"formula": "InAlP2", "space_group": "I-42d", "property": "relaxed structure and ground state", "method": {"name": "RPBE", "program": "dft", "in_general": "The crystal is relaxed with density functional theory in a plane-wave PAW code, using RPBE, a GGA functional, with spin. DFT starts from a learned potential's guess (PET-MAD or PET-OMat) where that lies near the starting structure, and from the starting structure too where the guess goes far. A few collinear magnetic orders are tried wherever a moment survives, and the relaxation keeps the starting symmetry unless such an order lowers it. All this is at 0 K, for perfectly ordered crystals, without zero-point energy, spin–orbit coupling, a Hubbard U or long-range dispersion forces.", "caveats": ["The real crystal is zinc blende with In and Al at random. This is an ordered model of it, of the chalcopyrite type."]}, "structure": {"cell": {"a": 5.776, "c": 11.494}, "sites": [["In", "4a", 0, 0, 0], ["Al", "4b", 0, 0, 0.5], ["P", "8d", 0.2784, 0.25, 0.125]], "relaxed_in": "RPBE", "starting_structure": "a calculated one from the Alexandria database", "before_relaxation": {"space_group": "I-42d", "cell": {"a": 5.725, "c": 11.394}, "sites": [["In", "4a", 0, 0, 0], ["Al", "4b", 0, 0, 0.5], ["P", "8d", 0.2781, 0.25, 0.125]]}}, "values": {"volume_Å3_per_atom": 23.97, "density_g_per_cm3": 3.53, "formation_energy_eV_per_atom": -0.434, "band_gap_eV": 1.64, "least_direct_gap_eV": 1.64, "magnetic_order": "none"}, "notes_on_the_results": {"notes": ["Relaxed InAlP₂: space group I-42d, 8 atoms in the primitive cell, 23.97 Å³ per atom, 3.53 g/cm³", "Neighbours: In has 4 P at 2.60 Å [InP₄ tetrahedron]. Al has 4 P at 2.41 Å [AlP₄ tetrahedron]. P has 2 Al at 2.41 Å and 2 In at 2.60 Å.", "Formation energy: −0.434 eV per atom, from tetragonal In (space group I4/mmm), fcc Al (space group Fm-3m) and black P (space group Cmce; measured enthalpies usually start from red P or else from white P, which lies higher).", "Magnetism: no moments survive from a start with parallel spins.", "Band gap (RPBE): 1.64 eV, direct, at Γ."]}, "run_times": {"this_calculation": ["The learned potential PET-MAD, first guess at the structure, which DFT may not use (8 atoms): 18 s on 4 vCPUs (Intel Xeon).", "RPBE single point, 2 runs (8 atoms): 5 s (75 k-points, spin-polarised) and 5 s (200 k-points) on 4 vCPUs (AMD EPYC).", "RPBE relaxation (8 atoms, 75 k-points, 5 steps): 6 s on 4 vCPUs (AMD EPYC).", "RPBE single point with band energies, 2 runs (8 atoms, 75 k-points): 5 s (bands at 13 k-points) and 7 s (bands at 49 k-points) on 4 vCPUs (AMD EPYC).", "Together these used 3.1 vCPU-minutes."]}}